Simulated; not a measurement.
{"title": "A matched pair for the selective deposition of Mo: Mo(NMe₂)₄, with no inhibitor, on Mo(110) and on TiO₂", "precursor": "Mo(NMe₂)₄ [tetrakis(dimethylamido)molybdenum]", "co-reactant": "H₂ [hydrogen]", "series": ["Selective deposition: each precursor, with no inhibitor, on two surfaces. The first is bare Mo(110), and the second is amorphous TiO₂ with 4.1 OH per nm²", "Selective deposition: Mo(NMe₂)₄ [tetrakis(dimethylamido)molybdenum], with no inhibitor, on two surfaces. The first is bare Mo(110), and the second is each member in turn"], "method": "Plane-wave PAW DFT, on periodic slabs. Learned potentials quenched any glass and proposed the poses and paths, and r²SCAN+rVV10 refined the lowest, so it gives the structures, bond lengths and charges. The other functionals' energies are single points on those structures, with hybrids only where the slab has a gap. A lower pose or path may exist, and only a few sorts of first reaction were searched.", "known_errors": "Such calculations failed our test of whether they predict a measured selectivity. A kinetic rule, which we fixed beforehand, turned their energies into a call of growth on one surface, on the other, or with no selectivity. It was right for 22 of 50 published cases (44%), where always saying “no selectivity” is right for 25. Of the 25 selective cases it got 6 and had 3 backwards, and it called 9 of the other 25 selective. Where all the functionals agreed it was right for 19 of 38. On 24 further cases it got 11, as does that same guess. This tests the slabs, the energies and that rule together, and says nothing of any one energy's accuracy. The simpler comparisons of rates that are given here weren't tested themselves, and neither they nor the methods' agreement should be read as a forecast of whether or where a film grows. Each surface is one small, ideal patch, which is taken to stay as it is. A rate is that of the most reactive site that was found, however scarce, so a face with few such sites can seem as reactive as one with many. Steps, grain boundaries, dirt, later reactions, the precursor's decomposition in the gas and the growth of nuclei are left out, so a ratio of first steps' rates isn't a film's selectivity. This method's transition states missed our check against measurements: r²SCAN+rVV10 put 18 of 19, mostly of small molecules on silicon and metals, lower against the gas than experiments do, and was off by 0.38 eV on average (76% of their mean size, or 3.7 decades in a rate at 250 °C), and rev-vdW-DF2 by 0.30 eV (59%). A second check judged r²SCAN+rVV10's mean errors by pass marks that we fixed beforehand. Its measurements are mostly of small molecules, and its desorptions mostly of weakly bound ones, near 200 K. The 55 free-energy barriers to desorption from metals were 22% off, mostly too high, which passes, but is no better than guessing one value for all (rev-vdW-DF2 was 30% off, mostly too low, and misses). Without Au and Ag r²SCAN+rVV10's error is 32%, which would miss. The 31 on bare oxides and graphite were 18% off, which passes (rev-vdW-DF2 was 29% off, and misses). The 20 prefactors of desorption were 1.5 decades off, mostly too high, which only just passes, but is no better than guessing one value for all. The 16 free-energy barriers to a first reaction on metals were 26% off, mostly too low, which misses (rev-vdW-DF2 was 26% off, mostly too low, and misses). The 14 free-energy barriers to a layer's decomposition on metals were 51% off, mostly too high, which misses, and is no better than guessing one value for all (rev-vdW-DF2 was 50% off, and misses). The worst was four times too high, in a perfect layer that left its fragments no free site, and 3 more layers gave no value. The 10 chances that a precursor reacts at a collision were 4.2 decades off, too high in 8, which misses, and is no better than guessing one value for all (rev-vdW-DF2 was 4.0 decades off, too high in 8, and misses). About half of those references are our estimates from the dose that saturates a face, whereas the calculation is for its best site. The 12 chances that H₂ or CH₄ reacts at a collision with a metal were 1.6 decades off, too high in 12, which passes (rev-vdW-DF2 was 1.0 decades off, too high in 10, and passes). The 43 full layers' densities were 27% off, which misses. On metals the outcome was right for 42 of 43 molecules that react on heating, and 18 of 27 that leave whole, which misses. Another 5 of its slowest cases hadn't ended. No rate was checked for a precursor of Mo, Ru or Hf, on a native oxide, or for any precursor on a layer.", "definitions": "Energies are electronic ones, in eV, with no zero-point term. A binding energy, a top and a reaction energy count from the surface and the molecule apart, and are negative where they lie lower. A reaction's top is its highest saddle, or what stands in for one, and its products may lie higher still. Its barrier is that top above the whole molecule's bound state, as it's given. No barrier was searched between that state and the gas or a path's start, so the desorption barrier is taken as the binding's size. A reaction's values are those of the site where its path was followed, and its product may lie lower at another. A table of the fastest reaction's rates takes each method's own fastest at each temperature. A star marks what is bound to the surface, and ·H a molecule or ligand that has taken up a hydrogen.", "rates": {"about": "Rates are by transition-state theory, from each named method's energies on r²SCAN+rVV10's structures, with a value for each temperature. The spread is the range of the methods' logarithms. rev-vdW-DF2 and optB88-vdW are close kin, so their agreement shows little. Gases are ideal, with their translation, rigid rotation, symmetry number and spin. Calculated vibrations are r²SCAN+rVV10's harmonic ones, of the whole molecule and of the surface's light atoms that it engages. A small imaginary one counts as real, and any under 50 cm⁻¹ is raised to that. Estimated vibrations come from a rule of ours, which turns a gas's rigid motions into soft vibrations and is fitted to calculated ones, so their prefactors are only typical ones. On 919 calculated states, most of them outside that fit, it misses the free energy's thermal part by 12% on average (about 13-fold in a rate at 280 °C), and by far more with bulky ligands, so it's shifted to match a like calculated state where there is one. Every site is taken to cover 0.2 nm², to match the calculated one, to ignore its neighbours and to trap each molecule that strikes it while it's empty. Desorption follows from that by detailed balance. “At once” marks a constant over kT/h, about 10¹³ s⁻¹, where this theory fails and no spread is given. A reaction's rate is how fast an unreacted site is converted for good, if that were its only reaction. A product can fall back until its by-product leaves, or until a further step uses it up, which is assumed to take a second. Only the time that a site spends unreacted is counted, so a rate can exceed that step's. An H atom that splits off an arriving molecule on a metal is assumed not to return. The rate includes the wait for a molecule, so it can't exceed the collisions, and methods that all reach that limit may still differ on the barrier. Tunnelling, other conformers and a weakly bound molecule's free gliding are left out, so the spread isn't the whole error. These are single steps on an ideal face, and not rates of growth.", "celsius": [150, 250, 350], "pressures_Pa": {"precursor": 10, "co-reactant": 100}}, "surfaces": {"Mo(110)": {"is": "bare Mo(110)", "work_function_eV": {"r²SCAN+rVV10": 4.74}}, "TiO₂": {"is": "amorphous TiO₂ with 4.1 OH per nm²", "note": "This is one patch of 1.5 nm² of one glass, whose sites differ from each other and from other patches'. It has a hollow about 5 Å deep. In r²SCAN+rVV10 its three water molecules gain 1.35, 1.05 and 0.44 eV in turn, so the last is too weakly bound to stay even in moist air, and the second would probably desorb in a hot, dry reactor.", "slab's_band_edges_from_the_vacuum_eV": {"r²SCAN+rVV10": {"highest_filled": -7.81, "lowest_empty": -4.6}, "HSE06-D3(BJ)": {"highest_filled": -8.55, "lowest_empty": -4.15}}}}, "precursor_on_the_clean_surfaces": {"Mo(110)": {"cell": "1.12 nm², 64 atoms before the gas, 3×3 k-points and 510 eV", "doubts": ["Some of these results are doubtful; see the notes after them."], "whole_molecule": {"held_by": "4 bonds between its Mo and the face's Mo and 3 bonds between its N and the face's Mo", "shortest_distances_Å": {"its Mo to the face's Mo": 2.58, "its N to the face's Mo": 2.17}, "its_most_stretched_bond": "Mo–N, by 21%", "bader_charge_of_the_bound_molecule_e": -1.09, "binding_energy_eV": {"r²SCAN+rVV10": -4.32, "rev-vdW-DF2": -3.89, "optB88-vdW": -3.87, "spread": "0.45 eV (10%)"}, "vibrations": "calculated", "desorption": {"log10_prefactor_per_second_at_250_C": 22.2, "log10_rate_constant_per_second": {"r²SCAN+rVV10": [-28.9, -19.1, -12.5], "rev-vdW-DF2": [-23.8, -15.0, -9.1], "optB88-vdW": [-23.6, -14.8, -8.9], "spread": [5.3, 4.3, 3.6]}}}, "fastest_reaction_by_r²SCAN+rVV10_at_250_C": {"equation": "Mo(NMe₂)₄ → C₈H₂₃MoN₄* + H*, by C–H scission", "doubts": ["Some of these results are doubtful; see the notes after them."], "sort": "scission of one of its C–H bonds", "lengths_at_its_top_Å": {"C–H, parting": 1.52}, "bader_charge_of_the_gas's_atoms_at_its_end_e": -1.89, "barrier_eV": {"r²SCAN+rVV10": 0.38, "rev-vdW-DF2": 0.35, "optB88-vdW": 0.45, "spread": "0.10 eV (26%)"}, "reaction_energy_eV": {"r²SCAN+rVV10": -5.67, "rev-vdW-DF2": -5.12, "optB88-vdW": -4.99, "spread": "0.68 eV (12%)"}, "vibrations": "calculated and estimated", "log10_prefactor_per_second_at_250_C": 13.0, "notes_on_the_results": {"doubts": ["Its reaction energy is that of a lower form of the product, to which no way was calculated."]}}, "log10_rate_of_the_fastest_reaction_per_site_per_second": {"r²SCAN+rVV10": [4.2, 4.1, 4.1], "rev-vdW-DF2": [4.2, 4.1, 4.1], "optB88-vdW": [4.2, 4.1, 4.1], "spread": [0.0, 0.0, 0.0]}, "other_reactions": [{"equation": "Mo(NMe₂)₄ → Mo(NMe₂)₃* + NMe₂*", "doubts": ["Some of these results are doubtful; see the notes after them."], "r²SCAN+rVV10": {"reaction_energy_eV": -5.16}, "notes_on_the_results": {"doubts": ["One of its bonds parts where no saddle was located, so its saddle is that of another stage."]}}], "notes_on_the_results": {"doubts": ["The bound molecule has a bond far longer than in the gas (Mo–N, by 21%), so it's only loosely called whole."]}}, "TiO₂": {"cell": "1.46 nm², 117 atoms before the gas, 1×1 k-points and 540 eV", "whole_molecule": {"held_by": "1 bond between its N and the face's Ti and 2 bonds between its Mo and the face's O", "shortest_distances_Å": {"its N to the face's Ti": 2.18, "its Mo to the face's O": 2.15}, "its_most_stretched_bond": "Mo–N, by 14%", "bader_charge_of_the_bound_molecule_e": 0.88, "binding_energy_eV": {"r²SCAN+rVV10": -2.56, "rev-vdW-DF2": -1.96, "optB88-vdW": -2.4, "HSE06-D3(BJ)": -2.51, "spread": "0.60 eV (23%)"}, "vibrations": "calculated", "desorption": {"log10_prefactor_per_second_at_250_C": 21.9, "log10_rate_constant_per_second": {"r²SCAN+rVV10": [-6.3, -0.9, 2.7], "rev-vdW-DF2": [0.9, 4.9, 7.6], "optB88-vdW": [-4.4, 0.7, 4.0], "HSE06-D3(BJ)": [-5.7, -0.4, 3.1], "spread": [7.2, 5.8, 4.9]}}}, "fastest_reaction_by_r²SCAN+rVV10_at_250_C": {"equation": "O–H* + Mo(NMe₂)₄ → O–Mo(NMe₂)₃* + HNMe₂", "doubts": ["Some of these results are doubtful; see the notes after them."], "sort": "exchange of its NMe₂ with the face's O–H", "lengths_at_its_top_Å": {"O–H, parting": 1.07, "H–N, forming": 1.49, "Mo–O, forming": 2.29}, "barrier_eV": {"r²SCAN+rVV10": 0.72, "rev-vdW-DF2": 0.42, "optB88-vdW": 0.5, "HSE06-D3(BJ)": 0.95, "spread": "0.53 eV (74%)"}, "reaction_energy_with_the_by_product_in_the_gas_eV": {"r²SCAN+rVV10": -1.76, "rev-vdW-DF2": -1.59, "optB88-vdW": -1.84, "HSE06-D3(BJ)": -1.55, "spread": "0.29 eV (16%)"}, "desorption_barrier_of_the_by_product_eV": {"r²SCAN+rVV10": 0.97, "rev-vdW-DF2": 0.84, "optB88-vdW": 0.98, "HSE06-D3(BJ)": 0.92, "spread": "0.14 eV (14%)"}, "vibrations": "calculated", "log10_prefactor_per_second_at_250_C": 12.2, "notes_on_the_results": {"doubts": ["Another proposed path, which might be lower, came to nothing in DFT."]}}, "log10_rate_of_the_fastest_reaction_per_site_per_second": {"r²SCAN+rVV10": [4.0, 4.1, 4.1], "rev-vdW-DF2": [4.2, 4.1, 4.1], "optB88-vdW": [4.2, 4.1, 4.1], "HSE06-D3(BJ)": [1.8, 3.6, 4.1], "spread": [2.4, 0.5, 0.0]}, "notes_on_the_results": {"doubts": ["In r²SCAN+rVV10 both the bound molecule and the face have gained spin, so an electron has probably moved between them, and the binding includes that."]}}}, "co_reactant_on_the_clean_surface": {"Mo(110)": {"cell": "1.12 nm², 64 atoms before the gas, 3×3 k-points and 510 eV", "whole_molecule": {"held_by": "2 bonds between its H and the face's Mo", "shortest_distances_Å": {"its H to the face's Mo": 1.88}, "its_most_stretched_bond": "H–H, by 17%", "bader_charge_of_the_bound_molecule_e": -0.17, "binding_energy_eV": {"r²SCAN+rVV10": -0.5, "rev-vdW-DF2": -0.4, "optB88-vdW": -0.35, "spread": "0.15 eV (30%)"}, "vibrations": "calculated", "desorption": {"log10_prefactor_per_second_at_250_C": 14.5, "log10_rate_constant_per_second": {"r²SCAN+rVV10": [9.2, 10.2, 10.9], "rev-vdW-DF2": [10.3, 11.1, 11.7], "optB88-vdW": [10.9, 11.6, 12.1], "spread": [1.7, 1.4, 1.2]}}}, "fastest_reaction_by_r²SCAN+rVV10_at_250_C": {"equation": "H₂ → H* + H*", "sort": "scission of its H–H bond", "lengths_at_its_top_Å": {"H–H, parting": 1.06}, "bader_charge_of_the_gas's_atoms_at_its_end_e": -0.98, "barrier_eV": {"r²SCAN+rVV10": 0.05, "rev-vdW-DF2": 0.07, "optB88-vdW": 0.08, "spread": "0.03 eV"}, "top_eV": {"r²SCAN+rVV10": -0.45, "rev-vdW-DF2": -0.34, "optB88-vdW": -0.27, "spread": "0.18 eV (40%)"}, "reaction_energy_eV": {"r²SCAN+rVV10": -1.62, "rev-vdW-DF2": -1.41, "optB88-vdW": -1.33, "spread": "0.29 eV (18%)"}, "vibrations": "calculated"}, "log10_rate_of_the_fastest_reaction_per_site_per_second": {"r²SCAN+rVV10": [6.3, 6.2, 6.2], "rev-vdW-DF2": [6.3, 6.2, 6.1], "optB88-vdW": [6.2, 6.2, 6.1], "spread": [0.1, 0.0, 0.1]}}}, "co_reactant_on_what_the_precursor_leaves_at_250_C": {"TiO₂": {"the_fragment": "It's the product of O–H* + Mo(NMe₂)₄ → O–Mo(NMe₂)₃* + HNMe₂. The fragment is taken as given. By r²SCAN+rVV10 at 250 °C and 10 Pa it forms at 10^4.1 s⁻¹ for each site. That first reaction has doubts of its own. An atom that is called the face's may be the fragment's.", "cell": "1.46 nm², 144 atoms before the gas, 1×1 k-points and 540 eV", "doubts": ["Some of these results are doubtful; see the notes after them."], "whole_molecule": {"held_by": "no bond or hydrogen bond, going by distances", "shortest_distances_Å": {"its H to the face's N": 2.78}, "bader_charge_of_the_bound_molecule_e": 0.0, "binding_energy_eV": {"r²SCAN+rVV10": -0.05, "rev-vdW-DF2": -0.05, "optB88-vdW": -0.07, "HSE06-D3(BJ)": -0.07, "spread": "0.02 eV"}, "vibrations": "calculated", "desorption": {"log10_prefactor_per_second_at_250_C": 12.4, "log10_rate_constant_per_second": {"r²SCAN+rVV10": [12.8, 12.8, 12.7], "rev-vdW-DF2": [12.8, 12.8, 12.7], "optB88-vdW": [12.6, 12.6, 12.5], "HSE06-D3(BJ)": [12.6, 12.6, 12.6], "spread": [0.2, 0.2, 0.2]}}}, "fastest_reaction_by_r²SCAN+rVV10_at_250_C": {"equation": "Mo(NMe₂)₃* + H₂ → MoH(NMe₂)₂* + HNMe₂", "doubts": ["Some of these results are doubtful; see the notes after them."], "sort": "transfer of its hydrogen to the fragment's NMe₂", "lengths_at_its_top_Å": {"H–H, parting": 1.06, "H–N, forming": 1.32, "Mo–H, forming": 1.88}, "barrier_eV": {"r²SCAN+rVV10": 0.73, "rev-vdW-DF2": 0.8, "optB88-vdW": 0.88, "HSE06-D3(BJ)": 0.7, "spread": "0.18 eV (25%)"}, "top_eV": {"r²SCAN+rVV10": 0.68, "rev-vdW-DF2": 0.74, "optB88-vdW": 0.81, "HSE06-D3(BJ)": 0.62, "spread": "0.19 eV (28%)"}, "reaction_energy_with_the_by_product_in_the_gas_eV": {"r²SCAN+rVV10": 1.62, "rev-vdW-DF2": 1.58, "optB88-vdW": 1.73, "HSE06-D3(BJ)": 1.4, "spread": "0.33 eV (20%)"}, "the_same_with_the_product_settled_to_a_lower_form_which_the_rates_do_not_use_eV": {"r²SCAN+rVV10": 0.98, "rev-vdW-DF2": 0.99, "optB88-vdW": 1.08, "HSE06-D3(BJ)": 0.73, "spread": "0.35 eV (36%)"}, "desorption_barrier_of_the_by_product_eV": {"r²SCAN+rVV10": 1.71, "rev-vdW-DF2": 1.57, "optB88-vdW": 1.7, "HSE06-D3(BJ)": 1.61, "spread": "0.14 eV (8%)"}, "vibrations": "calculated", "log10_prefactor_per_second_at_250_C": 9.6, "notes_on_the_results": {"doubts": ["Its rate has the by-product leave before the product takes its settled form. If the two go together, the reaction may last more readily than its rate says, by up to 4.1 decades in r²SCAN+rVV10 at 250 °C."]}}, "log10_rate_of_the_fastest_reaction_per_site_per_second": {"r²SCAN+rVV10": [-10.9, -8.0, -5.5], "rev-vdW-DF2": [-11.3, -7.7, -5.3], "optB88-vdW": [-12.4, -9.2, -6.5], "HSE06-D3(BJ)": [-9.0, -5.9, -3.8], "spread": [3.4, 3.3, 2.7]}, "notes_on_the_results": {"doubts": ["D3's coefficients for Mo switch near these structures, by a step of about 0.11 eV for each such atom, so HSE06-D3(BJ)'s values are less sure."]}}}, "comparison": {"about": "These are calculated steps on ideal slabs, and no forecast of whether or where a film grows, even where the methods agree. A rule that we built on such steps called 22 of 50 published cases of selective deposition rightly (44%), where always saying “no selectivity” gets 25. What follows comes from the same states as the rates above. The precursor's uptake is how often an empty site gains it for at least a second. Where the bound molecule stays that long, every collision is assumed to count, less any that a calculated saddle before that state turns back. Otherwise it's the collisions times the chance of its likeliest reaction that leaves its central atom there. It has a range where a product can fall back or carry that atom off, or where the whole molecule, if it ignored its neighbours, would fill most sites but leaves within a second, as the further step that uses that state up takes a second or no time. Where r²SCAN+rVV10 has a by-product leave within that second, its calculated exit is the further step, and gives no range.", "log10_of_the_precursor's_uptake_on_Mo(110)_over_that_on_TiO₂": {"r²SCAN+rVV10": [0.0, 0.0, 0.0], "rev-vdW-DF2": [0.0, 0.0, 0.0], "optB88-vdW": [0.0, 0.0, 0.0], "spread": [0.0, 0.0, 0.0]}, "at_250_C": "By r²SCAN+rVV10, on Mo(110) the precursor binds by 4.3 eV and stays, and is assumed to be taken up at every collision, which is an upper limit, as any barrier on its way in is left out. On Mo(110) its bound state already has a bond far longer than in the gas, and so is partly reacted. On TiO₂ the precursor binds by 2.6 eV and stays, and is assumed to be taken up at every collision, which is an upper limit, as any barrier on its way in is left out. Its calculated uptake is within tenfold on the two by all 3 methods. It's over 1 s⁻¹ on both by all 3 methods."}, "run_times": {"about": "Measured hours of all the calculations that this pair draws on, most of which other records share. A card is a GPU.", "programs": ["dft", "dft", "PET-MAD-S 1.6.0", "simple-dftd3 1.7"], "r²SCAN+rVV10": {"core_hours": 1257.91}, "rev-vdW-DF2": {"core_hours": 51.44}, "optB88-vdW": {"core_hours": 50.14}, "HSE06-D3(BJ)": {"core_hours": 127.08, "card_hours": 0.01}, "searches, and other runs": {"core_hours": 209.72, "card_hours": 0.12}}}